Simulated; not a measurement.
{"formula": "Ca2SiO4", "space_group": "P2_1/c", "property": "infrared spectrum", "method": {"name": "r²SCAN, from the harmonic vibrations at Γ and the Born charges", "program": "dft", "known_error": "In our tests of r²SCAN on 200 measured infrared and Raman lines of 41 crystals, half of the frequencies were within 1.6% and nine in ten within 7%, soft ones worst, but no intensity was compared with a measurement."}, "notes": ["By symmetry, the optical modes are 21Ag + 21Bg, seen in Raman spectra alone; and 20Au + 19Bu, seen in infrared spectra alone.", "The lines are at their harmonic, transverse frequencies. Stability away from Γ wasn't calculated. Only some are described one by one, mostly the strongest. Intensities are areas, averaged over directions and for a mole of the formula as it's written. A relative one has the largest as 100, and is null where symmetry forbids the line. Brackets give the direction of the field that is absorbed. Only the main shares of the kinetic energy are given. A line with no motion named may still stretch bonds.", "The remaining notes are on the crystal's structure and ground state.", "A real form can lie above another if it is made at high pressure or temperature. DFT can also misrank two forms, as r²SCAN puts rutile above anatase, and hcp Co above bcc.", "The gap in r²SCAN is typically 20 to 30% too narrow, by our tests."], "caution": "Some of these results are doubtful; see the notes after them.", "structure": {"cell": {"a": 5.505, "b": 6.738, "c": 10.385, "beta": 117.02}, "sites": [["Ca", "4e", 0.0171, 0.0024, 0.2986], ["Ca", "4e", 0.2951, 0.6562, 0.5687], ["Si", "4e", 0.3495, 0.2184, 0.5818], ["O", "4e", 0.1499, 0.1679, 0.1375], ["O", "4e", 0.2752, 0.1705, 0.9271], ["O", "4e", 0.2755, 0.5138, 0.0584], ["O", "4e", 0.3286, 0.7501, 0.3066]], "relaxed_in": "r²SCAN", "starting_structure": "a measured one from the Crystallography Open Database"}, "values": {"infrared_active_lines": 39, "strongest_line_cm-1": 900, "its_intensity_km_per_mol": 718, "total_intensity_km_per_mol": 4677, "highest_polar_longitudinal_frequency_cm-1": 1059, "lines": [{"frequency_cm-1": 101, "symmetry": "Bg", "relative_intensity": null, "raman_active": true, "kinetic_energy": "Ca 59%, O 34%"}, {"frequency_cm-1": 171, "symmetry": "Bu (⊥ b)", "relative_intensity": 42, "raman_active": false, "kinetic_energy": "O 57%, Ca 37%"}, {"frequency_cm-1": 227, "symmetry": "Bu (⊥ b)", "relative_intensity": 27, "raman_active": false, "kinetic_energy": "Ca 61%, O 36%"}, {"frequency_cm-1": 249, "symmetry": "Bu (⊥ b)", "relative_intensity": 28, "raman_active": false, "kinetic_energy": "O 60%, Ca 34%"}, {"frequency_cm-1": 267, "symmetry": "Au (∥ b)", "relative_intensity": 51, "raman_active": false, "kinetic_energy": "Ca 49%, O 45%"}, {"frequency_cm-1": 280, "symmetry": "Bu (⊥ b)", "relative_intensity": 28, "raman_active": false, "kinetic_energy": "O 54%, Ca 42%"}, {"frequency_cm-1": 862, "symmetry": "Bu (⊥ b)", "relative_intensity": 90, "raman_active": false, "kinetic_energy": "O 61%, Si 39%", "motion": "stretches Si–O antisymmetrically"}, {"frequency_cm-1": 900, "symmetry": "Bu (⊥ b)", "relative_intensity": 100, "raman_active": false, "kinetic_energy": "O 56%, Si 44%", "motion": "stretches Si–O antisymmetrically"}, {"frequency_cm-1": 975, "symmetry": "Au (∥ b)", "relative_intensity": 94, "raman_active": false, "kinetic_energy": "O 62%, Si 38%", "motion": "stretches Si–O antisymmetrically"}, {"frequency_cm-1": 992, "symmetry": "Bu (⊥ b)", "relative_intensity": 10, "raman_active": false, "kinetic_energy": "O 61%, Si 39%", "motion": "stretches Si–O antisymmetrically"}], "all_absorbing_lines_cm-1": [103, 113, 124, 147, 157, 171, 185, 187, 195, 210, 219, 227, 228, 249, 260, 262, 267, 271, 280, 293, 317, 373, 379, 392, 435, 491, 494, 510, 514, 533, 538, 842, 844, 862, 880, 900, 951, 975, 992], "their_relative_intensities": [0, 1, 1, 8, 7, 42, 0, 3, 15, 3, 11, 27, 0, 28, 8, 21, 51, 11, 28, 0, 5, 2, 5, 1, 1, 17, 1, 18, 10, 2, 1, 5, 11, 90, 2, 100, 11, 94, 10]}, "ground_state": {"method": "r²SCAN", "program": "dft", "energy_above_hull_meV_per_atom": 14, "magnetic_order": "none"}, "notes_on_the_results": {"notes": ["The second strongest line, at 975 cm⁻¹, is 94% as strong as the strongest, so a small error could make them change places.", "The Born charges, as means over directions and each element's atoms, are 2.45 for Ca, 2.92 for Si and −1.95 for O.", "The remaining notes are on the crystal's structure and ground state.", "The crystal lies 14 meV per atom above another structure of this formula, a measured one (COD 9014595) in space group Pnma."]}, "run_times": {"this_property": ["r²SCAN DFPT Γ-point phonons, permittivity and Born charges with their ground state (28 atoms, 30 k-points): 6.4 min on 16 vCPUs (AMD EPYC)."]}}